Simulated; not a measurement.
{"formula": "Nb5B2P", "space_group": "I4/mcm", "property": "plasma frequency and Fermi velocity", "method": {"name": "r²SCAN", "program": "The DFT code and BoltzTraP2 26.3.1", "known_error": "In our tests on 28 metals, its plasma frequencies missed the measured ones by 13% in the median and were mostly too high, most of all in the magnets Fe and FeSn, at 1.7 and 2.6 times the measured."}, "notes": ["BoltzTraP2 interpolated the bands from 1590 irreducible k-points. The sums over the Fermi surface are at 300 K, without spin–orbit coupling. The plasma frequency is Drude's, unscreened. All electrons are taken to have one mean free path λ, which isn't calculated. Correlations that make electrons heavier are left out."], "structure": {"cell": {"a": 6.203, "c": 11.533}, "sites": [["Nb", "4c", 0, 0, 0], ["Nb", "16l", 0.1685, 0.6685, 0.1401], ["B", "8h", 0.3868, 0.8868, 0], ["P", "4a", 0, 0, 0.25]], "relaxed_in": "r²SCAN", "starting_structure": "a calculated one from the Open Quantum Materials Database"}, "values": {"plasma_frequency_eV": 3.22, "rms_fermi_velocity_1e5_m_per_s": 5.06, "resistivity_times_mean_free_path_1e-16_ohm_m2": 25.6, "lowest_plasma_frequency_eV": 3.21, "highest_plasma_frequency_eV": 3.22, "resistivity_times_mean_free_path_along_best_axis_1e-16_ohm_m2": 24.6, "resistivity_times_mean_free_path_along_worst_axis_1e-16_ohm_m2": 26.1}, "ground_state": {"method": "r²SCAN", "program": "dft", "energy_above_hull_meV_per_atom": 0, "magnetic_order": "none"}, "notes_on_the_results": {"notes": ["The plasma frequency is 3.22 eV in the ab plane and 3.21 along c, with a root mean square of 3.22. On their own k-mesh, these sums have 0.21 states per eV and atom at the Fermi level.", "The resistivity times λ is 26.1 × 10⁻¹⁶ Ω m² in the ab plane and 24.6 along c, with a harmonic mean of 25.6."]}, "run_times": {"this_property": ["r²SCAN single point with band energies, 10 runs (16 atoms, 200 k-points): from 9 s (bands at 46 k-points) to 32 s (bands at 320 k-points) on 16 vCPUs (AMD EPYC), summing to 3.8 min.", "BoltzTraP2, band interpolation and Boltzmann transport, 5 runs (16 atoms, 9 bands): from 6 s (46 irreducible k-points) to 32 s (1,590 irreducible k-points) on 4 vCPUs (AMD EPYC), summing to 68 s.", "Together these used 65 vCPU-minutes."]}}